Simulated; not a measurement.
{"material": "amorphous SiO₂/largely crystalline HfO₂ with an oxide layer of 75% B and 25% Nb", "family": "dipole layers between amorphous silica and largely crystalline hafnia", "design": {"dopant": "Nb", "codopant": "B", "share": 75}, "added_cations_1e14_per_cm2": {"B": 5.44, "Nb": 1.81}, "method": "Learned potentials made this structure. NEP89 quenched the two films, and PET-MAD relaxed them, and then, with every mass set to 25 u, melted the middle of the stack at 5000 K, held it at 3200 K for 4.5 ps, cooled it to 1400 K in 9 ps and then to 100 K, and relaxed it. r²SCAN at 500 eV (PAW, Γ point, dipole correction) then relaxed it for up to 12 steps, towards 0.12 eV/Å. Atoms tagged 0 stayed where the potentials put them, and those tagged 2 moved as one body. The undoped stacks' and crystalline oxides' values were calculated beforehand in the DFT code, with the same PAW files. A threshold shift is the vacuum step of a blank, which is the same stack with a layer of HfO₂, less this stack's.", "check_against_measurements": "This method missed its check: for six elements, differences between mean shifts were 0.32 V off, where 0.25 was allowed and predicting no change gives 0.44. That supports a large change's direction, and not its size. The other quantities are unchecked. No measured shift was compared for B. No measured shift was compared for Nb.", "limits": "There is no silicon channel, gate metal or fixed charge, and the layer was put at the interface by hand. The potentials have no explicit long-range electrostatics. PET-MAD's energies favour large dipoles more than r²SCAN's do, so it probably exaggerates differences between layers. The slab's free faces can set its gap. The melt's height is fixed by an assumed volume for each oxide, which the added thickness mostly repeats.", "note": "This is one small glass. Its step scatters from glass to glass by 0.6 to 1.2 V, depending on the layer, so only the mean of many is a prediction. A state's shares are as the DFT code divides it among the atoms, and another division would give other shares.", "zero_of_the_shifts": "The blank only adds HfO₂ to HfO₂, which should shift nothing, yet its vacuum step lies 0.26 ± 0.05 V from that of the stack with no layer, for an unknown cause. So the zero of these shifts is unsure by about that much, and those from the blank were mostly more negative than the measured ones. This layer's mean shift is negative from the blank and positive from the stack with no layer, so the calculation doesn't show which way it moves a threshold.", "threshold_shift_of_all_cells_V": {"mean": -0.099, "standard_error": 0.079, "cells": 126, "mean_from_the_stack_with_no_layer": 0.168}, "r2SCAN": {"vacuum_step_hafnia_less_silica_eV": -0.586, "slab_gap_eV": 3.127, "highest_filled_state_shares": {"O": 0.96, "Si": 0.0, "Hf": 0.04, "B": 0.0, "Nb": 0.0}, "lowest_empty_state_shares": {"O": 0.31, "Si": 0.0, "Hf": 0.08, "B": 0.0, "Nb": 0.6}, "threshold_shift_V": -0.907, "largest_force_left_eV_per_angstrom": 0.086, "dopants": {"B": {"effective_coordination_number": 2.97, "oxygen_bond_angstrom": 1.372, "share_of_its_oxygens_on_Si": 0.19, "share_of_its_oxygens_on_Hf": 0.5}, "Nb": {"effective_coordination_number": 4.33, "oxygen_bond_angstrom": 1.891, "share_of_its_oxygens_on_Si": 0.0, "share_of_its_oxygens_on_Hf": 0.67}}, "Si_O_Si_bridges": 46, "oxygens_on_one_Si": 4, "O_O_bonds": 0}, "HSE06_on_that_structure": {"vacuum_step_hafnia_less_silica_eV": -0.663, "slab_gap_eV": 4.233}, "structure_from_the_learned_potentials": {"cell_angstrom": [10.5, 10.5, 29.0], "elements": "O Si Si O O Si Si O O Si O O Si O O O O O Si O O O O O O O O O Si O O Si O O O Si Si O O O Si O O O Si O O Si O O Si Si Si O Si O O O O Si O O Si Si Si O Si Si O O O O Hf Hf O Hf Hf O O O Hf Hf O O O O O O O O O O Hf O O O Hf Hf Hf O O O O O O Hf O Hf O O O O O O O O O Hf Hf Hf O O O Hf O O O Hf O O Hf Hf Hf O O Hf O O Hf O O Hf O Hf O B O B O O O B B B O O O O O O Nb Nb O O B O", "tags": "1000101111101001001100001010101011101111000010000101110001101010001001101211121122121222121222211212211122211212112222212111111212112122221111221111111111111111111111", "positions_angstrom": [[1.132, 8.695, 10.023], [2.773, 7.508, 6.129], [5.548, 6.995, 6.933], [3.584, 1.217, 7.874], [2.467, 2.325, 9.765], [3.217, 6.475, 8.639], [10.397, 5.035, 10.666], [2.834, 2.822, 12.238], [3.723, 0.047, 10.356], [4.328, 10.165, 11.824], [8.318, 2.491, 9.235], [2.497, 7.604, 7.728], [2.325, 1.402, 12.834], [8.548, 8.969, 5.971], [0.393, 4.509, 6.708], [0.519, 8.703, 12.513], [6.854, 7.806, 7.445], [10.115, 5.268, 9.07], [3.732, 1.365, 9.436], [3.957, 8.632, 12.013], [9.142, 8.653, 8.541], [6.147, 5.694, 6.171], [2.276, 0.732, 5.742], [8.913, 0.657, 7.508], [1.402, 4.488, 10.799], [10.33, 0.14, 5.364], [1.396, 0.536, 11.839], [8.212, 4.478, 7.415], [0.655, 9.73, 11.257], [4.796, 1.503, 5.591], [9.288, 3.979, 11.205], [2.027, 4.667, 6.661], [3.188, 6.821, 10.202], [10.083, 10.408, 10.178], [5.136, 2.094, 9.819], [0.05, 9.358, 8.962], [5.4, 3.687, 9.637], [3.639, 0.467, 13.093], [8.244, 9.707, 12.174], [2.339, 6.686, 12.596], [6.69, 4.342, 6.872], [7.545, 0.778, 5.248], [4.416, 7.71, 5.977], [2.776, 3.269, 6.252], [7.35, 0.297, 11.363], [5.593, 3.934, 8.014], [2.401, 5.958, 5.693], [9.656, 5.201, 7.523], [9.346, 6.672, 6.912], [7.803, 1.83, 11.707], [8.824, 0.057, 5.976], [2.684, 3.547, 10.794], [0.788, 7.106, 12.785], [10.342, 6.289, 11.717], [1.202, 10.078, 6.069], [2.55, 5.073, 8.149], [4.798, 6.534, 8.293], [9.085, 5.166, 15.384], [4.063, 4.324, 10.336], [6.364, 1.635, 6.005], [6.717, 4.05, 10.519], [6.475, 1.238, 7.587], [8.037, 3.096, 10.715], [3.366, 1.736, 6.358], [7.773, 1.135, 8.57], [0.888, 9.844, 7.659], [3.636, 7.081, 11.728], [8.456, 7.984, 7.237], [6.737, 3.186, 5.76], [4.95, 6.3, 12.3], [7.363, 0.108, 9.753], [1.851, 8.677, 5.476], [4.403, 3.29, 19.67], [4.51, 2.143, 23.327], [5.864, 0.047, 11.921], [6.137, 5.575, 18.287], [0.952, 8.515, 19.703], [2.759, 0.995, 23.751], [5.808, 2.156, 18.72], [2.273, 7.146, 19.715], [2.757, 10.061, 22.223], [6.262, 10.059, 22.222], [8.311, 5.756, 18.513], [4.51, 3.396, 21.745], [0.539, 6.879, 14.39], [6.262, 8.686, 23.692], [9.76, 8.685, 23.703], [8.021, 8.648, 21.74], [4.273, 4.446, 18.015], [2.758, 6.247, 23.752], [8.038, 0.977, 15.58], [4.51, 0.672, 21.936], [9.757, 4.805, 22.228], [8.009, 5.924, 21.932], [6.261, 0.994, 23.75], [6.643, 7.664, 19.188], [8.307, 7.961, 18.096], [4.509, 7.394, 23.323], [2.742, 5.748, 18.423], [1.002, 8.648, 21.74], [8.012, 3.398, 21.743], [0.672, 1.364, 18.056], [5.956, 4.725, 20.051], [9.267, 2.18, 19.428], [1.009, 0.675, 21.934], [2.756, 4.807, 22.23], [4.508, 5.921, 21.937], [8.188, 0.571, 19.652], [5.98, 10.233, 15.218], [6.261, 3.436, 23.698], [6.277, 10.101, 20.082], [8.012, 0.675, 21.931], [1.652, 6.488, 16.787], [9.771, 9.951, 20.139], [1.009, 3.396, 21.747], [2.756, 8.687, 23.691], [6.26, 6.246, 23.75], [8.012, 2.142, 23.325], [6.26, 4.808, 22.227], [0.493, 4.978, 16.018], [4.511, 8.646, 21.74], [9.857, 7.195, 19.347], [2.71, 4.554, 20.097], [1.011, 8.312, 15.901], [5.927, 1.691, 16.437], [9.987, 4.829, 20.023], [4.467, 6.918, 18.389], [8.011, 7.394, 23.323], [1.302, 9.2, 17.816], [9.755, 3.434, 23.701], [9.778, 0.859, 16.527], [2.44, 0.475, 18.325], [1.006, 7.395, 23.324], [2.716, 9.809, 20.023], [9.756, 6.242, 23.752], [9.76, 10.056, 22.225], [9.76, 0.991, 23.752], [1.007, 5.922, 21.936], [4.888, 8.605, 19.551], [6.77, 7.834, 12.24], [2.682, 2.096, 19.463], [0.646, 3.056, 19.453], [2.76, 3.436, 23.703], [1.009, 2.141, 23.329], [1.504, 1.666, 14.18], [6.176, 2.636, 17.463], [3.116, 0.994, 16.435], [6.719, 0.828, 15.715], [7.004, 7.045, 16.672], [6.703, 6.18, 13.937], [1.599, 4.003, 14.744], [9.382, 5.832, 19.338], [1.057, 2.75, 14.862], [7.826, 8.551, 12.773], [4.35, 9.711, 17.858], [3.019, 8.845, 15.41], [6.67, 3.864, 17.25], [10.495, 2.65, 15.738], [1.029, 4.273, 17.882], [9.512, 7.653, 16.457], [4.216, 10.105, 16.004], [8.112, 6.71, 15.164], [0.174, 10.051, 15.497], [8.461, 10.061, 17.896], [6.132, 6.751, 12.823], [8.467, 8.103, 13.891]]}, "structure_after_r2SCAN": {"cell_angstrom": [10.5, 10.5, 29.0], "elements": "O Si Si O O Si Si O O Si O O Si O O O O O Si O O O O O O O O O Si O O Si O O O Si Si O O O Si O O O Si O O Si O O Si Si Si O Si O O O O Si O O Si Si Si O Si Si O O O O Hf Hf O Hf Hf O O O Hf Hf O O O O O O O O O O Hf O O O Hf Hf Hf O O O O O O Hf O Hf O O O O O O O O O Hf Hf Hf O O O Hf O O O Hf O O Hf Hf Hf O O Hf O O Hf O O Hf O Hf O B O B O O O B B B O O O O O O Nb Nb O O B O", "tags": "1000101111101001001100001010101011101111000010000101110001101010001001101211121122121222121222211212211122211212112222212111111212112122221111221111111111111111111111", "positions_angstrom": [[1.11, 8.729, 10.05], [2.773, 7.508, 6.129], [5.548, 6.995, 6.933], [3.584, 1.217, 7.874], [2.435, 2.405, 9.717], [3.217, 6.475, 8.639], [10.357, 5.048, 10.66], [2.795, 2.845, 12.206], [3.627, 0.115, 10.378], [4.208, 10.227, 11.852], [8.304, 2.494, 9.234], [2.497, 7.604, 7.728], [2.199, 1.464, 12.805], [8.548, 8.969, 5.971], [0.393, 4.509, 6.708], [0.332, 8.78, 12.492], [6.854, 7.806, 7.445], [10.115, 5.268, 9.07], [3.687, 1.412, 9.435], [3.817, 8.699, 12.028], [9.142, 8.653, 8.541], [6.147, 5.694, 6.171], [2.276, 0.732, 5.742], [8.913, 0.657, 7.508], [1.372, 4.541, 10.833], [10.33, 0.14, 5.364], [1.329, 0.587, 11.771], [8.212, 4.478, 7.415], [0.57, 9.783, 11.24], [4.796, 1.503, 5.591], [9.272, 3.968, 11.201], [2.027, 4.667, 6.661], [3.098, 6.856, 10.18], [10.034, 10.439, 10.126], [5.094, 2.125, 9.827], [0.05, 9.358, 8.962], [5.377, 3.711, 9.636], [3.493, 0.514, 13.13], [8.09, 9.696, 12.124], [2.151, 6.794, 12.568], [6.69, 4.342, 6.872], [7.545, 0.778, 5.248], [4.416, 7.71, 5.977], [2.776, 3.269, 6.252], [7.234, 0.329, 11.353], [5.593, 3.934, 8.014], [2.401, 5.958, 5.693], [9.656, 5.201, 7.523], [9.346, 6.672, 6.912], [7.738, 1.846, 11.694], [8.824, 0.057, 5.976], [2.654, 3.601, 10.778], [0.588, 7.173, 12.73], [10.21, 6.352, 11.619], [1.202, 10.078, 6.069], [2.55, 5.073, 8.149], [4.798, 6.534, 8.293], [8.73, 5.178, 15.332], [4.04, 4.366, 10.319], [6.364, 1.635, 6.005], [6.701, 4.073, 10.504], [6.475, 1.238, 7.587], [8.009, 3.106, 10.708], [3.366, 1.736, 6.358], [7.773, 1.135, 8.57], [0.888, 9.844, 7.659], [3.462, 7.161, 11.714], [8.456, 7.984, 7.237], [6.737, 3.186, 5.76], [4.746, 6.328, 12.239], [7.298, 0.13, 9.745], [1.851, 8.677, 5.476], [3.886, 3.33, 19.499], [3.954, 2.162, 23.156], [5.741, 0.136, 11.925], [5.633, 5.64, 18.139], [0.443, 8.552, 19.548], [2.203, 1.013, 23.58], [5.319, 2.233, 18.54], [1.782, 7.201, 19.591], [2.201, 10.079, 22.053], [5.706, 10.078, 22.051], [7.774, 5.83, 18.395], [3.954, 3.414, 21.574], [0.218, 6.9, 14.288], [5.706, 8.705, 23.521], [9.204, 8.704, 23.532], [7.465, 8.666, 21.57], [3.756, 4.492, 17.862], [2.202, 6.266, 23.581], [7.569, 1.134, 15.424], [3.954, 0.69, 21.765], [9.201, 4.824, 22.057], [7.453, 5.942, 21.761], [5.705, 1.013, 23.579], [6.12, 7.736, 19.024], [7.802, 8.062, 17.988], [3.953, 7.412, 23.153], [2.243, 5.805, 18.294], [0.446, 8.666, 21.57], [7.456, 3.416, 21.572], [0.179, 1.407, 17.908], [5.42, 4.771, 19.887], [8.772, 2.216, 19.264], [0.453, 0.693, 21.764], [2.2, 4.825, 22.059], [3.952, 5.94, 21.766], [7.644, 0.645, 19.486], [5.564, 10.289, 15.106], [5.705, 3.454, 23.527], [5.721, 10.152, 19.907], [7.456, 0.693, 21.761], [1.2, 6.562, 16.67], [9.196, 9.954, 19.954], [0.452, 3.415, 21.577], [2.199, 8.705, 23.521], [5.703, 6.264, 23.58], [7.456, 2.16, 23.155], [5.703, 4.826, 22.056], [0.14, 5.009, 15.858], [3.955, 8.665, 21.57], [9.372, 7.225, 19.188], [2.166, 4.568, 19.933], [0.563, 8.405, 15.791], [5.419, 1.774, 16.254], [9.468, 4.862, 19.846], [3.959, 6.967, 18.234], [7.455, 7.412, 23.152], [0.815, 9.256, 17.672], [9.199, 3.452, 23.531], [9.307, 0.951, 16.372], [1.947, 0.526, 18.159], [0.45, 7.413, 23.154], [2.188, 9.853, 19.864], [9.2, 6.26, 23.582], [9.204, 10.074, 22.055], [9.203, 1.009, 23.582], [0.451, 5.941, 21.766], [4.348, 8.66, 19.39], [6.584, 7.843, 12.133], [2.182, 2.122, 19.312], [0.16, 3.102, 19.308], [2.203, 3.455, 23.532], [0.453, 2.159, 23.159], [1.26, 1.708, 14.065], [5.667, 2.721, 17.279], [2.66, 1.102, 16.316], [6.259, 0.925, 15.563], [6.562, 7.126, 16.522], [6.49, 6.163, 13.814], [1.265, 4.044, 14.584], [8.872, 5.881, 19.179], [0.743, 2.784, 14.714], [7.622, 8.55, 12.713], [3.844, 9.754, 17.685], [2.54, 8.98, 15.266], [6.151, 3.952, 17.066], [10.147, 2.668, 15.538], [0.573, 4.302, 17.726], [9.081, 7.725, 16.384], [3.767, 10.228, 15.844], [7.77, 6.732, 15.123], [-0.31, 10.126, 15.361], [7.929, 10.159, 17.717], [5.943, 6.766, 12.722], [8.198, 8.134, 13.867]]}, "run_times": ["melt and quench of 2 cells with the learned potential PET-MAD, 64 runs (166 atoms): 2,622 to 7,358 s each on 4 vCPUs (AMD EPYC, Intel Xeon).", "r²SCAN relaxation, 128 runs (166 atoms): 108 to 1,376 s each on 16 vCPUs (AMD EPYC, Intel Xeon).", "HSE06 single point, 4 runs (166 atoms): 600 to 848 s each on 16 vCPUs (AMD EPYC, Intel Xeon)."]}